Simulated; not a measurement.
{"formula": "La2CdPdO6", "space_group": "P2_1/c", "property": "refractive index and optical absorption", "method": {"name": "r²SCAN by independent particles, moved to HSE06's gap, without excitons, local fields, phonons or spin–orbit coupling", "program": "dft", "known_error": "In our tests on 54 crystals with direct gaps over 1.2 eV, it missed the refractive index measured below the gap by 3% on average, while Abbe numbers were about a quarter too high, and absorption near the edge was often only half the measured."}, "notes": ["r²SCAN misplaces the f levels of La, so the transitions from or to them are unreliable.", "If this gap lies between the filled and the empty d levels of Pd, excitations within that shell can absorb light far below it.", "The onsets share the error of HSE06's gap. We have no test on such crystals, and in our tests on nine compounds of Pd, Pt or Ir without moments, none an oxide, fluoride or chloride, HSE06 missed the measured gap by 0.3 eV on average, either way.", "Coordinates of k are in the reciprocal axes of the conventional cell.", "The remaining notes are on the crystal's structure and ground state.", "The gap of an oxide of Zn, Cd, In or tetravalent Sn in r²SCAN is often half the real one."], "structure": {"cell": {"a": 5.645, "b": 5.94, "c": 9.848, "beta": 124.8}, "sites": [["La", "4e", 0.2659, 0.061, 0.7487], ["Cd", "2a", 0, 0, 0], ["Pd", "2d", 0.5, 0, 0.5], ["O", "4e", 0.1571, 0.0416, 0.2653], ["O", "4e", 0.2602, 0.6844, 0.0513], ["O", "4e", 0.3828, 0.2161, 0.0615]], "relaxed_in": "r²SCAN", "starting_structure": "a calculated one from the Alexandria database"}, "values": {"refractive_index_at_long_wavelengths": 2.38, "electronic_permittivity": 5.66, "refractive_index_at_589_nm": 2.52, "refractive_index_at_589_nm_by_polarisation": {"at 51° from c": 2.49, "at 16° from a": 2.53, "along b": 2.55}, "birefringence_at_long_wavelengths": 0.051, "birefringence_at_589_nm": 0.064, "abbe_number": 12, "onset_of_direct_absorption_at_1_per_μm_eV": 3.25, "onset_above_band_gap_eV": 0.3, "onset_of_direct_absorption_at_10_per_μm_eV": 3.59, "direct_absorption_at_589_nm_per_μm": 0, "efficiency_of_an_ideal_solar_cell_0.5_μm_thick_by_direct_absorption_percent": 2.8}, "ground_state": {"method": "r²SCAN", "program": "dft", "energy_above_hull_meV_per_atom": 0, "magnetic_order": "none"}, "notes_on_the_results": {"notes": ["Every transition is moved up by 1.20 eV, which makes the least direct gap 2.95 eV, as in HSE06. That is also its band gap.", "The transition across r²SCAN's least direct gap, at the zone-boundary point k = (0.5, 0.5, −0.5), is forbidden or nearly so: its Kane energy 2|p|²/m is under 0.01 eV. The first transition at that point whose mean Kane energy is 1 eV or more lies 2.67 eV higher.", "Some polarisation reaches 1 per μm at 3.20 eV, and at 3.29 eV all of them do, a spread of 0.09 eV. The first polarisation lies along b and the last at 49° from a, 90° apart.", "Up to 10 eV, the mean ε₂, smoothed by 0.1 eV, has peaks of 8.8 at 4.1 eV, 4.8 at 5.6 eV and 4.5 at 9.2 eV.", "Sunlight (AM1.5G) offers 2.2 mA/cm² above the band gap of 2.95 eV, of which a film 500 nm thick on a mirror, with no reflection at its front, absorbs 1.2. With only the radiative loss of a perfect absorber with that gap, a film's efficiency would be 2.8%."]}, "run_times": {"this_property": ["HSE06 single point with band energies (20 atoms, 36 k-points, bands at 6 k-points): 39 s on 16 vCPUs (Intel Xeon).", "r²SCAN single point with independent-particle optics (20 atoms, 72 k-points, 36-point k-mesh for the optics, 213 bands, k·p interpolation between the k-points): 1.7 min on 4 vCPUs (Intel Xeon).", "r²SCAN single point with independent-particle optics (20 atoms, 72 k-points, 1 k-point for the optics, 87 empty bands): 56 s on 4 vCPUs (Intel Xeon).", "Together these used 21 vCPU-minutes."]}}